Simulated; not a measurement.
{"material": "amorphous AlHoO₃ on monolayer MoSe₂", "family": "amorphous insulators on monolayer channels", "design": {"channel": "MoSe2", "host": "Al", "guest": "Ho", "share": 0.5, "nitrogen": 0}, "what": "one periodic stack of amorphous AlHoO₃ and monolayer MoSe₂, with two interfaces", "formula": "Al26Ho26Mo12H8O82Se24", "method": "A stack is periodic, with one perfect trigonal prismatic sheet of 12 formula units between the two faces of a film of the insulator. The film was melted and quenched alone by the learned potential PET-MAD, with every mass set to 25 u, and four hydrogens on each face, which extra anions balance (two H₂O in an oxide). Restraints kept it within 21 Å, the anions apart, and each hydrogen on an anion near its face. That potential, with D3's dispersion, laid the sheet on the film and set the stack's height. Then r²SCAN+rVV10 relaxed its atoms for up to about eight steps at Γ, and r²SCAN at one other k-point lined up the sheet and the film's middle by the potentials at their atoms. The insulator's edges are medians over 6 cells of the glass alone, which PET-MAD quenched and r²SCAN relaxed. They are from PBE0 with 1/ε∞ of exact exchange, in one snapshot of PET-MAD's zero-point and 300 K vibrations. The sheet is cut from the 2H crystal, as r²SCAN+rVV10 relaxes that. Its edges are the free sheet's in HSE06, each moved as spin–orbit coupling moves r²SCAN's. The code is our DFT code, but for the crystal, the spin–orbit shifts and the glass's ε∞, which are VASP's.", "check_against_measurements": {"summary": "This method failed its check, against 20 barriers for holes by photoemission on MoS₂ and WS₂ of one or more layers. A change of insulator was 1.31 eV off (root mean square), where 0.5 was allowed and predicting no change gives 1.28. The values were 1.0 eV off, and the worst, one each of TiO₂ and ZnO, 2.5 eV. Three changes of channel on silica were 0.95 eV off, against 0.57. Six conduction edges by internal photoemission were from 0.4 eV too low to 1.4 eV too high. These figures are from before hydrogen was tethered to the anions in the melt. The channel's gap, which the barrier for electrons subtracts, is unchecked, as are the density, the permittivity and the bonds.", "properties": {}}, "known_limit": "Where our DFT code holds a lanthanide's 4f shell in the core, it uses pslibrary's PAW files with an added f projector. That projector was set by agreement with VASP, so a repeat in VASP isn't wholly independent.", "caveats": ["The barriers rest on the dipoles of the film's faces, which the potential and the assumed amount of hydrogen set, and the standard errors leave that out. The potential feels no long-range field, and nothing keeps a film unpolarised. So a stack's barriers are for the film's middle, between faces whose own can differ by 2 eV. An insulator that is grown on a sheet may meet it quite differently, and its screening of the sheet's gap isn't included.", "A stack has a gap if r²SCAN gives it over 0.3 eV at its one k-point. The others are averaged in, and the mean is unsound if they are the majority.", "The learned potential treated Ho as Y. DFT has Ho with its 4f shell in the core, so the edges leave out any 4f levels.", "By our own rule, a cell is partly crystallised if its cations' strongest Bragg peak is over half a perfect crystal's. Glassy ones have 0.15 to 0.4 of it, and some lie between.", "The hybrid's gaps of these glasses can miss those of real films by about 2 eV either way. Silica's is 9.9 eV against a measured 8.9 (Afanas'ev and Stesmans, 2000).", "The quick quench leaves defects in some films, such as molecules of water, or silicon with under four anions."], "this_stack": {"electron_barrier_ev": 2.506, "hole_barrier_ev": 2.065, "r2scan_gap_at_one_k_point_ev": 1.979}, "mean_of_all_stacks": {"electron_barrier_ev": 2.494, "hole_barrier_ev": 2.077, "percent_with_a_gap": 100.0}, "partly_crystallised": false, "strongest_bragg_peak_of_the_cations": 0.184, "closest_pair_across_without_hydrogen": {"atoms": "Se–O", "angstrom": 3.08}, "hydrogens_on_no_anion": 0, "oxygens_with_two_or_more_hydrogens": 0, "quench_ps": 14.4, "structure_from_learned_potential": {"lattice_angstrom": [[11.46, 0.0, 0.0], [-5.73, 9.924, 0.0], [0.0, 0.0, 24.445]], "sites_fractional": [["Mo", 0.1835, 0.6724, 0.0607], ["Se", 0.8505, 0.3385, 0.9932], ["Se", 0.8498, 0.3387, 0.1289], ["Mo", 0.3491, 0.003, 0.0612], ["Se", 0.0163, 0.6714, 0.9931], ["Se", 0.0165, 0.672, 0.1284], ["Mo", 0.1819, 0.1711, 0.0621], ["Se", 0.8499, 0.8386, 0.9925], ["Se", 0.8493, 0.8377, 0.1284], ["Mo", 0.3503, 0.5062, 0.0617], ["Se", 0.0161, 0.1717, 0.9937], ["Se", 0.0145, 0.1712, 0.1292], ["Mo", 0.5172, 0.8399, 0.0601], ["Se", 0.1837, 0.5053, 0.9937], ["Se", 0.183, 0.5061, 0.129], ["Mo", 0.5192, 0.3386, 0.0624], ["Se", 0.1827, 0.0064, 0.9938], ["Se", 0.1821, 0.0042, 0.129], ["Mo", 0.6843, 0.6716, 0.0602], ["Se", 0.3515, 0.338, 0.9965], ["Se", 0.3507, 0.338, 0.1294], ["Mo", 0.8484, 0.0039, 0.0607], ["Se", 0.5155, 0.6707, 0.9929], ["Se", 0.5197, 0.6758, 0.127], ["Mo", 0.6849, 0.1706, 0.0612], ["Se", 0.3495, 0.8381, 0.9927], ["Se", 0.3503, 0.8379, 0.1283], ["Mo", 0.8498, 0.5053, 0.061], ["Se", 0.5174, 0.1697, 0.9951], ["Se", 0.5172, 0.1699, 0.1287], ["Mo", 0.0155, 0.8377, 0.0608], ["Se", 0.6828, 0.5035, 0.9929], ["Se", 0.6843, 0.5063, 0.1292], ["Mo", 0.0165, 0.3389, 0.0612], ["Se", 0.6839, 0.0052, 0.9923], ["Se", 0.6829, 0.0043, 0.1288], ["O", 0.5425, 0.3207, 0.2354], ["Al", 0.3249, 0.2719, 0.8593], ["O", 0.7683, 0.4779, 0.3469], ["O", 0.7911, 0.4501, 0.8302], ["Ho", 0.2665, 0.1331, 0.6988], ["Al", 0.106, 0.8328, 0.7369], ["Ho", 0.083, 0.4296, 0.5535], ["O", 0.5844, 0.1596, 0.5974], ["O", 0.262, 0.4249, 0.4778], ["Al", 0.4228, 0.7096, 0.3998], ["O", 0.2711, 0.8988, 0.4779], ["Ho", 0.6973, 0.6662, 0.5653], ["Ho", 0.6233, 0.8818, 0.4902], ["O", 0.9407, 0.1407, 0.7573], ["O", 0.2964, 0.5642, 0.6144], ["O", 0.3941, 0.17, 0.3606], ["O", 0.8973, 0.9843, 0.8531], ["Al", 0.914, 0.1769, 0.4452], ["O", 0.5009, 0.2759, 0.6992], ["Al", 0.8745, 0.5034, 0.6109], ["Al", 0.3541, 0.4662, 0.7671], ["O", 0.787, 0.7192, 0.8485], ["O", 0.428, 0.6422, 0.7754], ["O", 0.2802, 0.919, 0.72], ["O", 0.7327, 0.09, 0.4445], ["O", 0.2686, 0.2287, 0.2686], ["Ho", 0.0214, 0.7128, 0.3448], ["O", 0.7632, 0.6151, 0.4821], ["O", 0.5889, 0.8058, 0.863], ["O", 0.8873, 0.6608, 0.5909], ["O", 0.59, 0.0905, 0.7019], ["O", 0.6374, 0.727, 0.3154], ["Ho", 0.3491, 0.0308, 0.5575], ["O", 0.0185, 0.6717, 0.4614], ["O", 0.2053, 0.2733, 0.3793], ["O", 0.9739, 0.3292, 0.411], ["Al", 0.3982, 0.9074, 0.2893], ["O", 0.0195, 0.7304, 0.7909], ["Ho", 0.2138, 0.0351, 0.297], ["O", 0.8743, 0.1261, 0.6485], ["O", 0.5944, 0.5462, 0.6353], ["Ho", 0.9265, 0.0692, 0.5686], ["O", 0.1162, 0.572, 0.7365], ["O", 0.034, 0.4357, 0.8493], ["O", 0.9088, 0.0752, 0.3803], ["O", 0.2631, 0.6611, 0.4279], ["Al", 0.3712, 0.6871, 0.5611], ["Ho", 0.0272, 0.3174, 0.704], ["O", 0.7016, 0.8377, 0.6377], ["O", 0.7744, 0.2482, 0.3353], ["Ho", 0.6629, 0.5779, 0.3824], ["Ho", 0.622, 0.9821, 0.6246], ["O", 0.4815, 0.3024, 0.8868], ["O", 0.8653, 0.7459, 0.3825], ["Ho", 0.1667, 0.4624, 0.3827], ["Ho", 0.2046, 0.6851, 0.6593], ["Ho", 0.6051, 0.2805, 0.3107], ["O", 0.4331, 0.5298, 0.24], ["Al", 0.4404, 0.9377, 0.7257], ["Ho", 0.7213, 0.2237, 0.5137], ["O", 0.5257, 0.6531, 0.4312], ["O", 0.7914, 0.3877, 0.4431], ["Al", 0.8658, 0.3512, 0.8312], ["Al", 0.3725, 0.31, 0.3708], ["O", 0.6907, 0.5512, 0.7467], ["O", 0.4214, 0.3967, 0.8104], ["Al", 0.4546, 0.7723, 0.8219], ["O", 0.5159, 0.8834, 0.4083], ["Al", 0.0259, 0.8083, 0.6191], ["O", 0.4996, 0.9267, 0.7892], ["O", 0.9915, 0.9409, 0.6199], ["O", 0.8597, 0.442, 0.5436], ["Al", 0.609, 0.2356, 0.6626], ["O", 0.2759, 0.6928, 0.839], ["Al", 0.191, 0.7236, 0.4757], ["Al", 0.8579, 0.532, 0.4832], ["Ho", 0.7277, 0.0866, 0.7761], ["O", 0.5268, 0.0473, 0.3246], ["Ho", 0.5614, 0.7041, 0.6996], ["O", 0.181, 0.2575, 0.6813], ["Al", 0.4728, 0.6704, 0.2859], ["O", 0.0297, 0.8308, 0.2708], ["O", 0.4964, 0.6598, 0.532], ["O", 0.8573, 0.3257, 0.7557], ["O", 0.0161, 0.4851, 0.631], ["Al", 0.0723, 0.1087, 0.3934], ["Ho", 0.8846, 0.5386, 0.7456], ["O", 0.2895, 0.175, 0.4991], ["Ho", 0.3944, 0.0045, 0.4071], ["O", 0.4274, 0.4688, 0.7045], ["Al", 0.46, 0.2919, 0.488], ["O", 0.1063, 0.9794, 0.3821], ["O", 0.1836, 0.1221, 0.8397], ["O", 0.7474, 0.4093, 0.6603], ["O", 0.4713, 0.3951, 0.4311], ["O", 0.4922, 0.4262, 0.3249], ["O", 0.724, 0.0394, 0.5493], ["Al", 0.581, 0.4535, 0.695], ["Al", 0.8669, 0.3948, 0.3764], ["O", 0.8084, 0.8688, 0.5121], ["O", 0.0413, 0.1235, 0.4668], ["O", 0.0719, 0.9649, 0.739], ["O", 0.5138, 0.1728, 0.4838], ["Ho", 0.3432, 0.3771, 0.6165], ["O", 0.8078, 0.1858, 0.8511], ["O", 0.3421, 0.9862, 0.2407], ["O", 0.4407, 0.8162, 0.6801], ["Ho", 0.6454, 0.5086, 0.8368], ["Al", 0.1917, 0.2522, 0.4994], ["Ho", 0.0285, 0.8886, 0.8457], ["O", 0.1903, 0.8484, 0.6013], ["Ho", 0.8991, 0.9726, 0.6988], ["O", 0.4596, 0.8068, 0.2653], ["Al", 0.4446, 0.5192, 0.4816], ["Al", 0.7421, 0.8414, 0.8347], ["O", 0.2246, 0.3334, 0.8916], ["O", 0.3663, 0.6046, 0.3419], ["O", 0.1862, 0.8502, 0.8786], ["O", 0.326, 0.1666, 0.6151], ["Al", 0.4268, 0.3664, 0.2567], ["O", 0.21, 0.6437, 0.5333], ["O", 0.7212, 0.8682, 0.759], ["O", 0.4893, 0.4286, 0.5327], ["O", 0.1463, 0.2727, 0.5666], ["Ho", 0.7059, 0.0432, 0.3559], ["O", 0.1829, 0.4021, 0.7789], ["O", 0.021, 0.7216, 0.6819], ["O", 0.9327, 0.2476, 0.5141], ["O", 0.4611, 0.8643, 0.5598], ["Ho", 0.027, 0.2013, 0.8416], ["O", 0.0277, 0.5295, 0.3501], ["O", 0.2615, 0.8646, 0.337], ["Ho", 0.9433, 0.8327, 0.457], ["Al", 0.1577, 0.5387, 0.8025], ["H", 0.0219, 0.8014, 0.2334], ["H", 0.4035, 0.0528, 0.2151], ["H", 0.7181, 0.7644, 0.2936], ["H", 0.4192, 0.5459, 0.2022], ["H", 0.2583, 0.9126, 0.9017], ["H", 0.495, 0.2522, 0.9152], ["H", 0.2557, 0.4251, 0.9021], ["H", 0.2361, 0.748, 0.8554]]}, "structure_after_r2scan": {"lattice_angstrom": [[11.46, 0.0, 0.0], [-5.73, 9.924, 0.0], [0.0, 0.0, 24.445]], "sites_fractional": [["Mo", 0.2119, 0.6798, 0.0581], ["Se", 0.8786, 0.3458, 0.9906], ["Se", 0.8784, 0.3463, 0.1268], ["Mo", 0.3778, 0.0122, 0.0588], ["Se", 0.0444, 0.6788, 0.9901], ["Se", 0.0455, 0.6795, 0.1264], ["Mo", 0.2107, 0.1797, 0.0595], ["Se", 0.8785, 0.8461, 0.9903], ["Se", 0.8782, 0.8447, 0.1264], ["Mo", 0.3791, 0.5133, 0.0592], ["Se", 0.0426, 0.1777, 0.9915], ["Se", 0.0433, 0.1787, 0.1272], ["Mo", 0.5451, 0.8471, 0.0578], ["Se", 0.2122, 0.5122, 0.9907], ["Se", 0.2116, 0.5137, 0.1267], ["Mo", 0.5465, 0.3459, 0.0598], ["Se", 0.2115, 0.0149, 0.9911], ["Se", 0.2107, 0.0122, 0.1268], ["Mo", 0.7121, 0.6785, 0.0581], ["Se", 0.3805, 0.3465, 0.9928], ["Se", 0.3789, 0.3456, 0.1273], ["Mo", 0.8768, 0.0116, 0.059], ["Se", 0.5447, 0.6788, 0.9901], ["Se", 0.5477, 0.6825, 0.1256], ["Mo", 0.7125, 0.1785, 0.0589], ["Se", 0.378, 0.8465, 0.9898], ["Se", 0.3783, 0.8458, 0.1263], ["Mo", 0.8783, 0.5128, 0.0586], ["Se", 0.546, 0.1788, 0.9918], ["Se", 0.5456, 0.1781, 0.1272], ["Mo", 0.0451, 0.8457, 0.0584], ["Se", 0.7108, 0.5112, 0.9902], ["Se", 0.7124, 0.5132, 0.1272], ["Mo", 0.0448, 0.3459, 0.0589], ["Se", 0.7122, 0.0129, 0.9898], ["Se", 0.7104, 0.0116, 0.127], ["O", 0.5271, 0.3071, 0.2424], ["Al", 0.3276, 0.264, 0.8469], ["O", 0.7578, 0.4806, 0.35], ["O", 0.7923, 0.445, 0.832], ["Ho", 0.2429, 0.1173, 0.7164], ["Al", 0.0879, 0.8139, 0.7324], ["Ho", 0.0869, 0.4246, 0.5533], ["O", 0.5662, 0.1595, 0.5937], ["O", 0.2616, 0.4231, 0.4908], ["Al", 0.4128, 0.703, 0.4042], ["O", 0.2569, 0.8934, 0.4789], ["Ho", 0.721, 0.7036, 0.574], ["Ho", 0.6142, 0.88, 0.4918], ["O", 0.9304, 0.1332, 0.7526], ["O", 0.2939, 0.569, 0.6171], ["O", 0.3846, 0.1707, 0.3669], ["O", 0.9005, 0.9833, 0.8468], ["Al", 0.9115, 0.1862, 0.4467], ["O", 0.4827, 0.2917, 0.6841], ["Al", 0.8711, 0.4942, 0.6103], ["Al", 0.3542, 0.4734, 0.7641], ["O", 0.7829, 0.7196, 0.8444], ["O", 0.419, 0.6484, 0.7706], ["O", 0.2638, 0.9149, 0.7224], ["O", 0.729, 0.0931, 0.4456], ["O", 0.2597, 0.2311, 0.2741], ["Ho", 0.0161, 0.7198, 0.347], ["O", 0.7557, 0.6236, 0.4852], ["O", 0.5871, 0.8113, 0.8584], ["O", 0.8858, 0.6479, 0.5845], ["O", 0.5728, 0.0979, 0.6998], ["O", 0.6304, 0.7254, 0.3218], ["Ho", 0.3344, 0.0183, 0.56], ["O", 0.0076, 0.6702, 0.4638], ["O", 0.2019, 0.283, 0.3848], ["O", 0.9705, 0.3478, 0.4196], ["Al", 0.3941, 0.9128, 0.2928], ["O", 0.006, 0.7145, 0.7876], ["Ho", 0.2104, 0.0385, 0.3022], ["O", 0.8697, 0.1298, 0.647], ["O", 0.6387, 0.5991, 0.6482], ["Ho", 0.909, 0.0678, 0.5668], ["O", 0.1106, 0.5667, 0.7345], ["O", 0.0339, 0.4255, 0.8473], ["O", 0.9111, 0.0973, 0.38], ["O", 0.2483, 0.6546, 0.4277], ["Al", 0.369, 0.6841, 0.5626], ["Ho", 0.021, 0.3119, 0.7005], ["O", 0.6902, 0.8544, 0.6339], ["O", 0.7673, 0.2515, 0.3425], ["Ho", 0.6585, 0.5788, 0.3894], ["Ho", 0.6057, 0.988, 0.6225], ["O", 0.4774, 0.2801, 0.8751], ["O", 0.859, 0.7487, 0.3851], ["Ho", 0.1525, 0.4668, 0.3785], ["Ho", 0.1958, 0.6749, 0.6569], ["Ho", 0.5959, 0.281, 0.3187], ["O", 0.4327, 0.5314, 0.2439], ["Al", 0.4276, 0.9413, 0.7239], ["Ho", 0.7119, 0.2235, 0.5127], ["O", 0.5132, 0.6471, 0.4377], ["O", 0.7724, 0.3936, 0.4457], ["Al", 0.8645, 0.3452, 0.8312], ["Al", 0.3674, 0.3142, 0.3776], ["O", 0.6825, 0.5239, 0.7517], ["O", 0.4269, 0.4137, 0.8101], ["Al", 0.4501, 0.7768, 0.8187], ["O", 0.5064, 0.8788, 0.4121], ["Al", 0.0149, 0.7942, 0.6164], ["O", 0.4938, 0.9309, 0.7859], ["O", 0.946, 0.9012, 0.6121], ["O", 0.8499, 0.431, 0.5437], ["Al", 0.5929, 0.2398, 0.658], ["O", 0.2706, 0.6923, 0.8372], ["Al", 0.1795, 0.7179, 0.4773], ["Al", 0.8467, 0.5353, 0.4888], ["Ho", 0.7212, 0.0876, 0.7715], ["O", 0.5201, 0.0499, 0.3306], ["Ho", 0.5439, 0.7098, 0.6929], ["O", 0.1705, 0.2434, 0.6861], ["Al", 0.4696, 0.6728, 0.2901], ["O", 0.027, 0.8401, 0.2748], ["O", 0.5046, 0.6628, 0.5391], ["O", 0.8547, 0.3198, 0.7551], ["O", 0.012, 0.4732, 0.6297], ["Al", 0.0678, 0.1159, 0.3953], ["Ho", 0.8729, 0.5215, 0.7438], ["O", 0.2824, 0.1671, 0.5075], ["Ho", 0.389, 0.0037, 0.4111], ["O", 0.4242, 0.4784, 0.7], ["Al", 0.4533, 0.2841, 0.4931], ["O", 0.0972, 0.9831, 0.3847], ["O", 0.2042, 0.1277, 0.8099], ["O", 0.7446, 0.4024, 0.6595], ["O", 0.4658, 0.3936, 0.4385], ["O", 0.4875, 0.4266, 0.331], ["O", 0.7105, 0.042, 0.5488], ["Al", 0.5779, 0.4676, 0.6955], ["Al", 0.8574, 0.4026, 0.3813], ["O", 0.8044, 0.8803, 0.5091], ["O", 0.0373, 0.1273, 0.4682], ["O", 0.0421, 0.9388, 0.7337], ["O", 0.5031, 0.1631, 0.4824], ["Ho", 0.3227, 0.3237, 0.621], ["O", 0.8075, 0.1774, 0.8472], ["O", 0.3452, 0.0001, 0.2451], ["O", 0.4283, 0.8238, 0.6765], ["Ho", 0.6479, 0.5056, 0.8377], ["Al", 0.1859, 0.2462, 0.5043], ["Ho", 0.015, 0.8758, 0.8366], ["O", 0.1793, 0.8333, 0.6003], ["Ho", 0.8811, 0.9659, 0.6939], ["O", 0.4539, 0.809, 0.2702], ["Al", 0.4468, 0.5167, 0.4917], ["Al", 0.7385, 0.8428, 0.8299], ["O", 0.2136, 0.2919, 0.8873], ["O", 0.3606, 0.6025, 0.345], ["O", 0.1761, 0.8576, 0.8755], ["O", 0.286, 0.1202, 0.6244], ["Al", 0.4203, 0.3658, 0.263], ["O", 0.2071, 0.6393, 0.5334], ["O", 0.7114, 0.8674, 0.7543], ["O", 0.4798, 0.4123, 0.5417], ["O", 0.1321, 0.2555, 0.5717], ["Ho", 0.7006, 0.0475, 0.3595], ["O", 0.1819, 0.3998, 0.7765], ["O", 0.0057, 0.7022, 0.6781], ["O", 0.9251, 0.2439, 0.517], ["O", 0.4526, 0.8624, 0.5583], ["Ho", 0.0214, 0.1991, 0.8334], ["O", 0.0156, 0.5338, 0.3501], ["O", 0.2541, 0.8678, 0.3398], ["Ho", 0.9387, 0.8339, 0.459], ["Al", 0.1547, 0.5355, 0.8002], ["H", 0.0066, 0.8148, 0.2369], ["H", 0.4117, 0.0859, 0.229], ["H", 0.7147, 0.7689, 0.3024], ["H", 0.4127, 0.5416, 0.2065], ["H", 0.2517, 0.9285, 0.8946], ["H", 0.4877, 0.2189, 0.8987], ["H", 0.2416, 0.3779, 0.9042], ["H", 0.2303, 0.7455, 0.8531]]}, "definitions": "The barrier for holes is the channel's valence edge less the insulator's, and that for electrons is the insulator's conduction edge less the channel's. By our own rule, the glass's valence edge passes over one filled level for every 20 anions, which in oxides usually puts it 0.2 to 0.7 eV under the highest, and with nitrogen can put it further. Its conduction edge passes over up to as many empty levels that are spread over fewer than ten atoms.", "run_times": ["r²SCAN and HSE06 on the channel in our DFT code, 2 runs (3 to 12 atoms): 10 to 58 s each on 16 vCPUs (AMD EPYC).", "melt, quench and vibrations of the glass with PET-MAD, 6 runs (110 atoms): 1,949 to 2,790 s each on 4 vCPUs (AMD EPYC).", "r²SCAN relaxation of the glass in our DFT code, 6 runs (110 atoms): 90 to 721 s each on 16 vCPUs (AMD EPYC, Intel Xeon).", "levels of the glass in our DFT code, once with HSE06 and twice with dielectric-dependent PBE0, 6 runs (110 atoms): 188 to 344 s each on 16 vCPUs (AMD EPYC).", "melt and quench of the film with PET-MAD, 16 runs (142 atoms): 1,710 to 2,737 s each on 4 vCPUs (AMD EPYC).", "relaxation of the sheet on the film with PET-MAD and D3, 16 runs (178 atoms): 414 to 959 s each on 4 vCPUs (AMD EPYC).", "r²SCAN+rVV10 relaxation of the stack in our DFT code, 16 runs (178 atoms): 90 to 227 s each on 16 vCPUs (AMD EPYC, Intel Xeon)."]}